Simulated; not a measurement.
{"formula": "Sc2RuGe2", "space_group": "P4/mbm", "property": "optical response and colour of a metal", "method": {"name": "r²SCAN", "program": "dft", "known_error": "In our tests on 21 metals, its reflectance near 633 nm missed the measured one by 4 percentage points in the median, but by 19 to 28 in copper, TiN and AuAl₂, and in an earlier test by 38 in VN."}, "notes": ["The spectrum is that of independent particles, without local fields or spin–orbit coupling. The free electrons' damping isn't calculated, but taken as 0.1 eV. The transitions between bands are smeared by 0.1 eV, and their lifetimes, which would smooth peaks and dips, are left out.", "A reflectance is a flat surface's at normal incidence, and the colour is that of its mirror reflection in daylight. They and ε are means over polarisations. The film is free-standing and has that mean ε, and the sunlight is AM1.5G. The sphere is far smaller than the wavelength, and a value for a range is a mean over photon energy. The dip is the lowest clear local minimum from 390 to 750 nm, and its place is only rough.", "The lowest plasmon is taken as the first energy at which ε₁ rises through zero with an ε₂ under 2, or under 5 if that zero is sharp. The strongest peak of energy loss can lie far higher. Over 8 eV ε₁ often grazes zero, so the plasmon can be many eV wide, and another zero could have counted. Its energy hasn't been tested against measurement."], "caution": "The crystal's structure or ground state is in some doubt; see the notes after the results.", "values": {"unscreened_plasma_energy_of_free_electrons_eV": 3.28, "least_unscreened_plasma_energy_over_polarisations_eV": 2.31, "polarisation_of_plasmon_and_onset": "along c", "lowest_plasmon_eV": 18.01, "interband_onset_eV": null, "reflectance_percent": {"450 nm": 47, "550 nm": 44, "633 nm": 48, "650 nm": 48}, "permittivity_at_633_nm": {"ε1": 9.6, "ε2": 18}, "dip_in_reflectance": {"wavelength_nm": 560, "reflectance_percent": 44}, "interband_ε2": {"0.5 eV": 38, "0.75 eV": 17, "1 eV": 17, "1.25 eV": 17, "1.5 eV": 13, "2 eV": 18, "3 eV": 14, "5 eV": 9.9}, "colour_CIELAB": {"L*": 73, "a*": 1, "b*": -3, "C*": 3}, "sunlight_absorbed_by_an_opaque_piece_percent": 49, "daylight_through_a_10_nm_film_percent": 23, "width_of_hyperbolic_range_eV": 0.23, "absorption_of_a_small_sphere_in_water_um2_per_um3": {"400 to 700 nm": 13, "700 to 1350 nm": 6.0}, "mean_interband_ε2_from_800_to_2500_nm": 18}, "structure": {"cell": {"a": 6.567, "c": 3.997}, "sites": [["Sc", "4g", 0.1729, 0.6729, 0], ["Ru", "2b", 0, 0, 0.5], ["Ge", "4h", 0.3651, 0.8651, 0.5]], "relaxed_in": "r²SCAN", "starting_structure": "a calculated one from the Alexandria database"}, "ground_state": {"method": "r²SCAN", "program": "dft", "energy_above_hull_meV_per_atom": 20, "magnetic_order": "none"}, "notes_on_the_results": {"notes": ["The free electrons' plasma energy is 3.28 eV (2.3 across c and 4.7 along c). The plasmon is given for light polarised along c, where the crystal conducts best. That polarisation's ε₁ first rises through zero at 2.03 eV, but with an ε₂ of 7.4 that is too damped to count as a plasmon. The lowest zero that is sharp, or has little loss, is the plasmon at 18.01 eV.", "Up to 8 eV, the mean ε₂ of the transitions between bands has a local peak of 24 at 2.5 eV. For light polarised along c, the ε₂ of the transitions between bands is already over 1 at 0.3 eV, the lowest energy that is looked at, so no onset is given. A clear window, in which it stays under 1 just above the plasmon, is looked for only where the plasmon lies under 5 eV.", "At 633 nm, by axis, ε is 15 + 23i across c and −0.77 + 8.2i along c. Depending on the polarisation, it reflects 51% across c and 41% along c, a contrast of 10 points.", "Between 0.5 and 5 eV, a small sphere of it in water absorbs with its most prominent peak at 2.06 eV, where its cross-section for each volume is 12 μm² per μm³ and ε is 0.42 + 7.1i for the polarisation that absorbs most. By 5 eV that cross-section has risen further, to 41. The sphere's plasmon needs ε₁ near −3.5 and a small ε₂.", "From 0.83 eV to 1.06 eV the crystal is hyperbolic: ε₁ is negative for one polarisation and positive for another, and in both larger in size than ε₂. The loss matters least at 0.92 eV, where ε is 19 + 16i across c and −25 + 19i along c. Its lower end is set by the positive ε₁, and just beyond it ε is 16 + 16i across c. Its upper end is set by the positive ε₁, and just beyond it ε is 19 + 20i across c.", "The remaining notes are on the crystal's structure and ground state.", "Learned potentials relaxed some other structures of this formula and put them higher, and DFT didn't calculate them, so one may still be lower."]}, "run_times": {"this_property": ["r²SCAN single point with independent-particle optics (10 atoms, 350 k-points, 175-point k-mesh for the optics, 150 bands, k·p interpolation between the k-points): 89 s on 4 vCPUs (AMD EPYC)."]}}